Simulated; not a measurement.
{"formula": "AgMg2InTe4", "space_group": "I-42m", "property": "point defect", "of": {"defect": "Ag vacancy"}, "method": {"name": "r²SCAN+rVV10 supercell at one k-point, searched from several starting structures in PBEsol, corrected for its size, and set against HSE06's band edges", "program": "VASP 6.6.1, with our DFT code for the band edges and the permittivity, and pydefect 0.10.1 for the correction", "known_error": "This sort of defect wasn't checked systematically, but donors' levels deeper than 0.1 eV were 0.4 eV from measured ones on average, and anion vacancies' 0.6 eV, and localised holes were up to 0.8 eV too deep; formation energies were 0.5 eV off for Schottky and Frenkel pairs, nearly all in halides, and a like calculation of neutral oxygen vacancies was 0.8 eV off."}, "notes": ["Charges from +1 to −1 were calculated, in a supercell of 48 atoms whose images lie 12.1 Å apart. There, at one mean-value k-point, away from Γ, VASP relaxed eight defect structures with PBEsol, and then, with r²SCAN+rVV10, the best at each charge that the defect held. A relaxation stops, often at its first step in the second functional, once it is predicted to gain under 4 meV more in the first or 8 meV in the second, and that gain is counted. One that runs out of steps may have up to 50 meV left. The size correction (after Kumagai and Oba) uses a static permittivity of 8.8 to 9.1 by axis.", "The remaining notes are on the crystal's structure and ground state.", "r²SCAN+rVV10 puts Cu's and Ag's filled d levels too high, so such a compound's gap is typically 0.6 to 1.1 eV too narrow, and can close.", "With spin–orbit coupling a gap in r²SCAN+rVV10 is usually too narrow, so it needn't be nearer the real one than the gap without."], "caution": "Some of these results are doubtful; see the notes after them.", "structure": {"cell": {"a": 6.484, "c": 12.718}, "sites": [["Ag", "2a", 0, 0, 0], ["Mg", "4d", 0, 0.5, 0.25], ["In", "2b", 0, 0, 0.5], ["Te", "8i", 0.2496, 0.2496, 0.1259]], "relaxed_in": "r²SCAN+rVV10", "starting_structure": "a calculated one from the Alexandria database"}, "values": {"host_band_gap_eV": 2.06, "stable_charges": [0, -1], "further_charges_may_be_stable": true, "transition_levels": [{"charges": "0/-1", "above_valence_band_eV": 0.23, "below_conduction_band_eV": 1.82}], "formation_energy_with_fermi_level_at_valence_band_top_eV": {"0": 1.14, "-1": 1.37}, "formation_energy_with_fermi_level_in_mid_gap_eV": 0.34, "growth_for_these_energies": {"favours_the_defect": "most", "chemical_potentials_from_elements_at_0_K_eV": {"Ag": -0.16}, "in_equilibrium_with": ["the phases into which the crystal would decompose, in its place", "solid MgTe from the Materials Project", "solid AgInTe₂ from the Materials Project", "solid MgTe₂ from the Materials Project", "solid MgIn₂Te₄ from the Materials Project"]}, "opposite_growth": {"chemical_potentials_from_elements_at_0_K_eV": {"Ag": 0.0}, "in_equilibrium_with": ["the phases into which the crystal would decompose, in its place", "elemental Ag"], "adds_to_formation_energy_eV": 0.16}, "unpaired_electrons": {"0": 1, "-1": 0}, "capture_of_a_carrier": {"charge_before": 0, "captures": "electron", "zero_phonon_line_eV": 1.82, "relaxation_energy_eV": 0.31, "mean_phonon_energy_meV": 19, "huang_rhys_factor": 16.7, "classical_barrier_to_nonradiative_capture_eV": 1.84, "emission_peak_if_radiative_eV": 1.51, "emission_width_at_300_K_eV": 0.3}}, "ground_state": {"method": "r²SCAN+rVV10", "program": "our DFT code", "energy_above_hull_meV_per_atom": 9, "magnetic_order": "none"}, "notes_on_the_results": {"notes": ["Aligned by the mean electrostatic potential, HSE06's valence-band top lies 0.29 eV below r²SCAN+rVV10's, and its conduction-band bottom 0.13 eV above r²SCAN+rVV10's, whose gap is 1.64 eV with the supercell's settings. These values leave out spin–orbit coupling, which narrows the ground state's gap by 0.22 eV. Unless it is said below, a deep level stays put while those edges move, so its depth changes by that edge's shift.", "At the level (0/−1) the hole is localised on a single Te (one with 1 In and 2 Mg neighbours), though it is at the point of spreading. Its energy is taken from the orbital that it empties, in the distorted cell with that orbital filled, since r²SCAN would spread it out, and moves with the valence-band top from r²SCAN to HSE06. It isn't known whether the defect can turn positive, since no starting structure put a second hole into the first one's distortion.", "At a charge of −1, its 4 nearest Te (at first 2.79 Å away) move about 0.2 Å inwards. At a charge of 0 the defect has the localised hole. 57% of its orbital is on one Te, with 9% on another Te, 4.4 Å away. The first Te's 2 bonds to Mg, of 2.77 Å, lengthen by 0.10 Å, and its bond to In, of 2.78 Å, lengthens by 0.05 Å. The Te moves 0.37 Å relative to those neighbours.", "These energies put the crystal 9 meV per atom above its competing phases of other formulas, which is within the functional's error, so it is taken as level with them, which narrows the chemical potentials' range or fixes them.", "At a charge of 0 the defect can capture an electron from the conduction-band bottom, which frees 1.82 eV. The atoms then move, by 5.7 amu^½ Å in mass-weighted distance, and give 0.31 eV to phonons, so the emission peaks at 1.51 eV. Of that relaxation, 0.06 eV is the correction for the cell's size, mostly for the ions' polarisation beyond it. The motion and its forces are only those within the cell. By the forces that set off that motion, the phonons' mean energy is 19 meV, and so the Huang–Rhys factor is 17. That makes the band 0.18 eV wide at half its height in the cold, and 0.30 eV at 300 K. The two states' parabolas cross 1.8 eV up, which is the classical barrier to capture without light. Any error in HSE06's gap passes into these energies. Stiff modes rule the phonons' mean energy, so the Huang–Rhys factor is a lower bound. In our tests in GaN, this method's emission peaks were 0.15 to 0.9 eV too low.", "With the Fermi level less than 0.69 eV below the conduction-band bottom its energy is below zero, so it would form until it had pushed the Fermi level back."]}, "run_times": {"this_property": ["Our DFT code, r²SCAN single point, 2 runs (8 atoms): 8 s (32 k-points) and 9 s (147 k-points) on 4 vCPUs.", "Our DFT code, r²SCAN single point with band energies, 3 runs (8 atoms): from 5 s (32 k-points, bands at 3 k-points) to 9 s (32 k-points, bands at 39 k-points) on 4 vCPUs, summing to 22 s.", "Our DFT code, HSE06 single point with band energies (8 atoms, 32 k-points, bands at 1 k-point): 38 s on 16 vCPUs (AMD EPYC).", "Our DFT code, r²SCAN DFPT Γ-point phonons, permittivity and Born charges with their ground state (8 atoms, 75 k-points, 7×7×7 k-mesh for the density and further k-points of its own for the field's response): 67 s on 16 vCPUs (AMD EPYC).", "pydefect, finite-size charge corrections, 10 runs: 1 to 3 s each on 4 vCPUs, summing to 21 s.", "Its runs, timed or not, include those on the perfect crystal, and any on an element, but not those behind its hull of competing phases."]}}